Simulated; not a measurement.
{"formula": "Y3Ir2PtIn3", "space_group": "P-62m", "property": "relaxed structure and formation energy", "method": {"name": "r²SCAN", "program": "our DFT code", "known_error": "On alloys and other crystals with few anions or none in our tests, it missed measured formation enthalpies by 0.05 eV per atom and volumes by 1.5% on average. Its competing phases and elements may have used one too. Put on one zero, their energies agreed within 0.13 meV per atom in nine of ten, but about one magnetic run in fifty ended in another state."}, "notes": ["A learned potential took the relaxation's first steps, and DFT finished it. No distortion of lower symmetry was looked for, except any that an order of spins or orbitals brings, so the crystal may be unstable against one.", "The values with spin–orbit coupling rest on a further run, with no atom moved. All the others leave it out. In our tests on six compounds, our DFT code and VASP differed by 0.01 eV per atom on average in the coupling's effect on the formation energy.", "The hull is built from a list of measured and predicted phases of these elements, in the same method. Most of those were relaxed by a learned potential and then loosely by DFT, which in a few left the potential's cell as it was.", "In our tests the cohesive energies of 22 transition metals missed by 0.4 eV per atom on average, and a compound carries its elements' errors in proportion.", "The states at the Fermi level are averaged over about 0.1 eV.", "The formation energy is relative to hcp Y (ferromagnetic in r²SCAN, unlike the real metal; the moments lower that metal by about 40 meV per Y atom), fcc Ir, fcc Pt and tetragonal In.", "Our list of phases has no other structure of this formula, so none was compared."], "values": {"formation_energy_eV_per_atom": -0.904, "energy_above_hull_meV_per_atom": 6, "cohesive_energy_eV_per_atom": 5.29, "band_gap_eV": 0.0, "states_at_fermi_level_per_eV_per_atom": 0.57, "unenhanced_sommerfeld_coefficient_mJ_per_K2_per_mol_of_atoms": 1.35, "density_g_per_cm3": 10.29, "volume_Å3_per_atom": 21.35, "magnetic_order": "none", "formation_energy_with_spin_orbit_eV_per_atom": -0.89, "band_gap_with_spin_orbit_eV": 0.0, "states_at_fermi_level_with_spin_orbit_per_eV_per_atom": 0.58, "dimensions_of_bonding": 3, "is_polar": false, "nearest_neighbours_Å": {"Pt–In": 2.77, "Ir–In": 2.82, "Y–Ir": 3.01}, "neighbours": {"Y": "4 Ir at 3.01 Å, 1 Pt at 3.07 Å and 6 In (2 at 3.18 and 4 at 3.33 Å)", "Ir": "3 In at 2.82 Å and 6 Y at 3.01 Å", "Pt": "6 In at 2.77 Å and 3 Y at 3.07 Å", "In": "2 Pt at 2.77 Å, 2 Ir at 2.82 Å, 6 Y (2 at 3.18 and 4 at 3.33 Å) and 2 In at 3.36 Å"}, "shortest_distances_of_other_pairs_Å": {"Y–Y": 3.94, "Ir–Ir": 3.94, "Pt–Pt": 3.94}, "lowest_mixture_of_other_formulas": [{"formula": "YIrIn", "space_group": "P-62m", "share_of_atoms": 0.667, "formation_energy_eV_per_atom": -0.803, "structure_is_by_analogy": true}, {"formula": "YPtIn", "space_group": "P-62m", "share_of_atoms": 0.333, "formation_energy_eV_per_atom": -1.126, "structure_is_from": "the Materials Project"}], "energy_above_that_mixture_meV_per_atom": 6}, "structure": {"cell": {"a": 7.508, "c": 3.936}, "sites": [["Y", "3f", 0.4089, 0, 0], ["Ir", "2d", "1/3", "2/3", 0.5], ["Pt", "1a", 0, 0, 0], ["In", "3g", 0.7412, 0, 0.5]], "relaxed_in": "r²SCAN", "before_relaxation": {"source": "a calculated one from the Open Quantum Materials Database", "space_group": "P-62m", "cell": {"a": 7.598, "c": 3.9}, "sites": [["Y", "3f", 0.4068, 0, 0], ["Ir", "2d", "1/3", "2/3", 0.5], ["Pt", "1a", 0, 0, 0], ["In", "3g", 0.738, 0, 0.5]]}}, "notes_on_the_results": {"notes": ["No lower state came from starting with parallel or opposed spins."]}, "run_times": {"relaxation_and_ground_state": ["The learned potential PET-MAD, first guess at the structure, which DFT may not use (9 atoms): 11 s on 4 vCPUs (AMD EPYC).", "Our DFT code, r²SCAN single point, 11 runs: from 11 s (9 atoms, 250 k-points, light settings) to 46 s (18 atoms, 5×5×5 k-mesh, spin-polarised, light settings) on 4 vCPUs (AMD EPYC), summing to 4.0 min.", "Our DFT code, r²SCAN single point (18 atoms, 162 k-points, spin-polarised, light settings): 33 s on 16 vCPUs (AMD EPYC).", "Our DFT code, r²SCAN relaxation (9 atoms, 225 k-points, 5 steps): 23 s on 4 vCPUs (AMD EPYC).", "Our DFT code, r²SCAN relaxation (9 atoms, 637 k-points, 4 steps): 18 s on 16 vCPUs (AMD EPYC).", "Our DFT code, r²SCAN single point with band energies (9 atoms, 270 k-points, bands at 128 k-points): 16 s on 16 vCPUs (AMD EPYC).", "Our DFT code, r²SCAN single point with density of states (9 atoms, 128 k-points, 1,024-point k-mesh for the density of states): 21 s on 4 vCPUs (AMD EPYC).", "Our DFT code, r²SCAN+SOC single point with density of states (9 atoms, 128 k-points, 1,024-point k-mesh for the density of states): 21 s on 16 vCPUs (AMD EPYC).", "Together these used 43 vCPU-minutes."]}}